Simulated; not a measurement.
{"series": "Ru(CH3NC(CH3)NCH2)(Me-amd)(CO)2* → Ru(Me-amd)(CO)2* + CH3NC(CH3)NCH2* (Me-amd is N,N'-dimethylacetamidinate, C4H9N2), on the clean faces of conductors", "what_changes": "the face", "about": "These values are gathered from the members' own records, and the series may have further members that aren't given here. A pair of members is compared in the methods that have both. The methods disagree on it if two put it in opposite orders, each by more than any stated margin, and it's otherwise too close to tell if one is within that margin. Signs are counted likewise. A percentage is null where the mean size is within the margin. Agreement between methods doesn't show that they're right.", "quantities": [{"quantity": "the reaction's energy, in eV", "methods_and_checks": ["Plane-wave PAW DFT. rev-vdW-DF2 made the structures and vibrations, from starts that learned potentials proposed, and r²SCAN+rVV10, optB88-vdW and RPBE are single points on those structures. optB88-vdW is close kin to rev-vdW-DF2, so their agreement shows little, and RPBE has no dispersion, so it binds large fragments too weakly. A star marks what is adsorbed. Each fragment is alone in its cell on a clean face, where a film that grows is crowded and rough. Energies are electronic, with no zero-point energy unless they say so. Against 9 binding energies of H, O and small molecules on Ru, Rh and Ir, derived from measurements, the mean absolute error was 0.33 eV (29% of the mean size) in rev-vdW-DF2, 0.49 (43%) in r²SCAN+rVV10, 0.33 (29%) in optB88-vdW and 0.29 (25%) in RPBE. In rev-vdW-DF2, all of them were too strong. RPBE's error is mostly that of NH₃ and two alkanes, which it binds too weakly or not at all. In rev-vdW-DF2, 7 differences between them of over 0.2 eV (0.61 on average) were 25% off, and 100% had the right sign. So rev-vdW-DF2 missed our pass mark (0.2 eV and 25%, with differences under 50% off and 85% right in sign). Trends between faces are barely tested. No measured case had a halogen, a precursor or a large ligand, or was on Mo or a compound. In all 26 whole reactions that were checked against tabulated enthalpies (of metal halides, carbonyls and RuO₄), all four methods put the way from the gaseous precursor to the film too far uphill, by a mean 1.6 to 1.9 eV a molecule (47% to 57% of the mean size). Their spread doesn't show this error, and how it's shared among the steps is unknown."], "members": [{"member": "CsCl-type RuSi(110)", "rev-vdW-DF2": -0.8, "r²SCAN+rVV10": -0.78, "optB88-vdW": -0.76, "RPBE": -1.21}, {"member": "Ru(0001)", "note": "Ru(Me-amd)(CO)2* has a ligand that touches its Ru only by another atom than the usual C, which is 2.67 Å away.", "rev-vdW-DF2": -0.6, "r²SCAN+rVV10": -0.55, "optB88-vdW": -0.51, "RPBE": -0.68}, {"member": "Ru(10-11)", "rev-vdW-DF2": -0.95, "r²SCAN+rVV10": -0.93, "optB88-vdW": -0.95, "RPBE": -1.57}, {"member": "Ru(10-15)", "rev-vdW-DF2": -1.42, "r²SCAN+rVV10": -1.49, "optB88-vdW": -1.42, "RPBE": -2.01}, {"member": "RuAl(100)", "rev-vdW-DF2": -1.32, "r²SCAN+rVV10": -1.38, "optB88-vdW": -1.19, "RPBE": -1.45}, {"member": "RuAl(110)", "rev-vdW-DF2": -0.36, "r²SCAN+rVV10": -0.3, "optB88-vdW": -0.39, "RPBE": -0.58}], "agreement": {"margin": 0.05, "all methods but RPBE": {"on_each_member's_sign": {"agree": 6, "disagree": 0}, "on_each_pair's_order": {"agree": 15, "disagree": 0}}, "all methods": {"on_each_member's_sign": {"agree": 6, "disagree": 0}, "on_each_pair's_order": {"agree": 14, "disagree": 1}}, "r²SCAN+rVV10 against rev-vdW-DF2": {"on_each_member's_sign": {"agree": 6, "disagree": 0}, "on_each_pair's_order": {"agree": 15, "disagree": 0}, "mean_difference": 0.00333, "mean_absolute_difference_as_percent_of_the_mean_size": 5.1, "mean_absolute_difference_in_changes_between_members_as_percent_of_their_mean_size": 12.9}, "optB88-vdW against rev-vdW-DF2": {"on_each_member's_sign": {"agree": 6, "disagree": 0}, "on_each_pair's_order": {"agree": 15, "disagree": 0}, "mean_difference": 0.0383, "mean_absolute_difference_as_percent_of_the_mean_size": 5.3, "mean_absolute_difference_in_changes_between_members_as_percent_of_their_mean_size": 14.6}, "RPBE against rev-vdW-DF2": {"on_each_member's_sign": {"agree": 6, "disagree": 0}, "on_each_pair's_order": {"agree": 14, "disagree": 1}, "mean_difference": -0.342, "mean_absolute_difference_as_percent_of_the_mean_size": 37.6, "mean_absolute_difference_in_changes_between_members_as_percent_of_their_mean_size": 56.1}}}, {"quantity": "the barrier, as the rise from the reactants to the highest of them, the top and the products, in eV", "methods_and_checks": ["Plane-wave PAW DFT. rev-vdW-DF2 made the structures and vibrations, from starts that learned potentials proposed, and r²SCAN+rVV10, optB88-vdW and RPBE are single points on those structures. optB88-vdW is close kin to rev-vdW-DF2, so their agreement shows little, and RPBE has no dispersion, so it binds large fragments too weakly. A star marks what is adsorbed. Each fragment is alone in its cell on a clean face, where a film that grows is crowded and rough. Energies are electronic, with no zero-point energy unless they say so. Against 15 barriers of small molecules on Ru, Rh, Ir and NiAl, derived from measurements (three are those of functionals that match molecular beams, one of them RPBE), the mean absolute error was 0.41 eV (46% of the mean size) in rev-vdW-DF2, 0.50 (55%) in r²SCAN+rVV10, 0.35 (39%) in optB88-vdW and 0.16 (18%) in RPBE. On average rev-vdW-DF2 put the 7 from the gas 0.56 eV (77%) too low, the 5 splittings on the surface 0.29 eV (31%) too low and the 3 recombinations 0.28 eV (22%) too high. In rev-vdW-DF2, 29 differences between them of over 0.2 eV (0.87 on average) were 58% off, and 86% had the right sign. So rev-vdW-DF2 missed our pass mark (0.2 eV and 25%, with differences under 50% off and 85% right in sign). RPBE met it. Trends between faces are barely tested. No measured case had a halogen, a precursor or a large ligand, or was on Mo or a silicide. In all 26 whole reactions that were checked against tabulated enthalpies (of metal halides, carbonyls and RuO₄), all four methods put the way from the gaseous precursor to the film too far uphill, by a mean 1.6 to 1.9 eV a molecule (47% to 57% of the mean size). Their spread doesn't show this error, and how it's shared among the steps is unknown."], "members": [{"member": "CsCl-type RuSi(110)", "rev-vdW-DF2": 0.93, "r²SCAN+rVV10": 1.01, "optB88-vdW": 0.96, "RPBE": 0.91}, {"member": "Ru(0001)", "note": "On the lowest proposed path DFT found no saddle, and its start relaxed straight to the products. Ru(Me-amd)(CO)2* has a ligand that touches its Ru only by another atom than the usual C, which is 2.67 Å away. ", "r²SCAN+rVV10": 0.33, "optB88-vdW": 0.35, "RPBE": 0.45}, {"member": "Ru(10-11)", "rev-vdW-DF2": 0.1, "r²SCAN+rVV10": 0.18, "optB88-vdW": 0.0, "RPBE": 0.0}, {"member": "Ru(10-15)", "note": "Further bonds part past its top.", "rev-vdW-DF2": 0.44, "r²SCAN+rVV10": 0.39, "optB88-vdW": 0.36, "RPBE": 0.17}, {"member": "RuAl(100)", "rev-vdW-DF2": 0.13, "r²SCAN+rVV10": 0.21, "optB88-vdW": 0.12, "RPBE": 0.02}, {"member": "RuAl(110)", "rev-vdW-DF2": 0.88, "r²SCAN+rVV10": 1.06, "optB88-vdW": 0.81, "RPBE": 0.88}]}]}